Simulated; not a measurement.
{"material": "amorphous SiO₂/largely crystalline HfO₂ with an oxide layer of 50% Al and 50% Ca, at 3.6×10¹⁴ cations/cm²", "family": "thinner and thicker dipole layers between amorphous silica and largely crystalline hafnia", "design": {"dopant": "Al", "codopant": "Ca", "share": 50, "cations": 4}, "added_cations_1e14_per_cm2": {"Al": 1.81, "Ca": 1.81}, "method": "Learned potentials made this structure. NEP89 quenched the two films, and PET-MAD relaxed them, and then, with every mass set to 25 u, melted the middle of the stack at 5000 K, held it at 3200 K for 4.5 ps, cooled it to 1400 K in 9 ps and then to 100 K, and relaxed it. r²SCAN at 500 eV (PAW, Γ point, dipole correction) then relaxed it for up to 12 steps, towards 0.12 eV/Å. Atoms tagged 0 stayed where the potentials put them, and those tagged 2 moved as one body. The undoped stacks' and crystalline oxides' values were calculated beforehand in the DFT code, with the same PAW files. A threshold shift is the vacuum step of a blank, which is the same stack with a layer of HfO₂, less this stack's. The blank's layer has as many cations as this one. What HSE06 adds to the blank is taken from a blank with eight. No cell was tested for whether bonds still join the silica to the hafnia.", "check_against_measurements": "At this dose the method failed its check. With La, Al and Y, mean shifts from the blank were 0.165 V off, where predicting no shift gives 0.166, though the three came out in the measured order. From the stack with no layer, which wasn't the check's zero, they were 0.05 V off. The measured values were interpolated or scaled from other doses, and the other elements and quantities are unchecked at this one. Measured with Al alone, in other stacks: +40 mV for each 10¹⁴/cm² (Suarez-Segovia et al., IEEE Electron Device Letters), and +0.12 V for 0.56 nm of its oxide (Zheng et al., IEEE Transactions on Electron Devices, 2022). No measured shift was compared for Ca.", "limits": "There is no silicon channel, gate metal or fixed charge, and the layer was put at the interface by hand. The potentials have no explicit long-range electrostatics. PET-MAD's energies favour large dipoles more than r²SCAN's do, so it probably exaggerates differences between layers. The slab's free faces can set its gap. The melt's height is fixed by an assumed volume for each oxide, which the added thickness mostly repeats.", "note": "This is one small glass. Its step scatters from glass to glass by 0.6 to 1.2 V, depending on the layer, so only the mean of many is a prediction. A state's shares are as the DFT code divides it among the atoms, and another division would give other shares.", "zero_of_the_shifts": "The blank only adds HfO₂ to HfO₂, which should shift nothing, yet its vacuum step lies 0.21 ± 0.05 V from that of the stack with no layer, for an unknown cause. So the zero of these shifts is unsure by about that much, and those from the blank were mostly more negative than the measured ones.", "threshold_shift_of_all_cells_V": {"mean": -0.305, "standard_error": 0.076, "cells": 128, "mean_from_the_stack_with_no_layer": -0.091}, "r2SCAN": {"vacuum_step_hafnia_less_silica_eV": -1.558, "slab_gap_eV": 3.188, "highest_filled_state_shares": {"Si": 0.04, "O": 0.95, "Hf": 0.0, "Ca": 0.02, "Al": 0.0}, "lowest_empty_state_shares": {"Si": 0.0, "O": 0.42, "Hf": 0.58, "Ca": 0.0, "Al": 0.0}, "threshold_shift_V": -0.381, "largest_force_left_eV_per_angstrom": 0.115, "dopants": {"Al": {"effective_coordination_number": 3.94, "oxygen_bond_angstrom": 1.751, "share_of_its_oxygens_on_Si": 0.5, "share_of_its_oxygens_on_Hf": 0.75}, "Ca": {"effective_coordination_number": 4.18, "oxygen_bond_angstrom": 2.31, "share_of_its_oxygens_on_Si": 0.62, "share_of_its_oxygens_on_Hf": 0.75}}, "Si_O_Si_bridges": 41, "oxygens_on_one_Si": 14, "O_O_bonds": 0}, "structure_from_the_learned_potentials": {"cell_angstrom": [10.5, 10.5, 28.0], "elements": "Si O O Si O O O O O O O O O O Si O O O O Si O Si O Si O O O Si O O Si O Si Si O O O O O Si O O Si Si Si Si Si O O O O O O Si Si O O O Si Si Si Si O O O O O O Si Si O O O O O Hf O O Hf Hf O O O Hf Hf O Hf O Hf O O Hf O O O O O O O O O O Hf Hf O Hf O Hf Hf Hf O O Hf O O O O O O O O Hf O O O O O O Hf O O Hf O Hf Hf O Hf O Hf Hf Hf O O O Ca O O O O Al Al O Ca", "tags": "011000001100101101111111010100100110011011101011111001101100001100000110122221121212221222111222221221211121111121112211121121211222111122212122111111111", "positions_angstrom": [[5.218, 5.362, 8.196], [1.235, 5.9, 11.55], [7.96, 4.051, 9.717], [4.324, 3.213, 6.308], [1.137, 1.319, 6.123], [6.629, 0.207, 6.326], [0.399, 10.289, 8.278], [4.559, 6.758, 7.638], [2.4, 5.042, 9.441], [4.262, 2.455, 12.592], [2.836, 3.386, 5.666], [2.194, 7.564, 6.853], [0.734, 8.036, 10.106], [7.838, 1.337, 8.443], [1.634, 3.587, 9.457], [9.42, 6.078, 10.272], [4.456, 1.588, 6.436], [9.037, 9.34, 9.875], [5.024, 7.428, 13.105], [1.471, 4.212, 14.826], [5.562, 5.144, 9.772], [3.382, 8.853, 10.512], [2.278, 9.712, 11.252], [6.468, 3.876, 10.308], [0.028, 6.51, 5.705], [8.843, 10.171, 12.408], [10.154, 7.907, 7.858], [0.061, 6.906, 11.07], [5.563, 3.87, 5.432], [4.366, 4.037, 7.73], [2.962, 3.333, 12.142], [4.326, 9.26, 6.485], [7.028, 4.199, 6.133], [9.34, 4.779, 9.302], [9.986, 7.592, 12.372], [3.38, 8.829, 8.85], [7.637, 2.713, 6.342], [4.805, 9.293, 11.237], [5.113, 4.389, 14.134], [1.472, 2.885, 6.402], [3.392, 7.221, 10.764], [7.173, 8.3, 11.484], [5.796, 8.627, 12.316], [0.607, 7.782, 6.535], [2.709, 5.81, 10.862], [0.201, 0.11, 6.656], [8.044, 9.63, 11.1], [1.794, 8.51, 14.806], [2.747, 4.24, 15.926], [0.558, 3.111, 15.576], [6.515, 2.223, 14.157], [1.792, 2.91, 7.994], [9.182, 0.542, 6.345], [2.568, 9.458, 15.875], [6.428, 1.018, 9.307], [9.522, 5.233, 7.755], [5.853, 2.473, 9.754], [2.195, 2.79, 10.797], [10.381, 8.952, 9.091], [7.81, 1.194, 6.841], [5.103, 0.162, 6.878], [3.623, 8.076, 7.424], [0.04, 3.765, 9.686], [6.978, 0.258, 10.616], [5.194, 0.178, 8.485], [0.514, 9.245, 5.821], [6.644, 5.122, 7.428], [0.252, 3.848, 5.929], [9.777, 5.136, 6.167], [5.611, 3.198, 13.179], [3.558, 4.797, 11.785], [8.309, 4.967, 5.446], [3.685, 10.105, 18.823], [5.382, 8.501, 20.744], [5.383, 5.782, 20.559], [1.885, 7.036, 22.141], [1.884, 5.783, 20.559], [6.622, 8.841, 16.328], [9.066, 10.382, 18.138], [5.38, 1.781, 22.133], [7.384, 6.388, 18.083], [3.63, 0.488, 22.497], [4.17, 9.192, 15.961], [7.131, 9.619, 21.03], [0.132, 4.374, 21.047], [1.879, 3.256, 20.751], [1.847, 0.326, 18.353], [7.128, 2.928, 22.567], [8.878, 1.781, 22.135], [8.881, 3.259, 20.754], [0.105, 4.22, 18.802], [0.69, 7.352, 16.287], [3.84, 4.517, 18.85], [7.131, 8.183, 22.563], [1.875, 0.532, 20.546], [8.886, 5.787, 20.566], [8.878, 0.534, 20.546], [1.884, 8.503, 20.743], [9.264, 8.237, 14.868], [0.129, 2.928, 22.568], [5.38, 0.53, 20.545], [5.783, 1.159, 17.524], [3.631, 4.371, 21.04], [1.941, 4.348, 17.998], [4.952, 7.716, 18.42], [5.41, 9.538, 17.884], [3.633, 8.184, 22.562], [5.443, 5.895, 18.372], [5.463, 7.704, 14.994], [8.091, 7.486, 16.571], [10.252, 0.421, 14.494], [1.738, 6.178, 17.442], [5.382, 7.035, 22.142], [7.175, 6.639, 14.982], [6.426, 9.375, 13.699], [2.891, 2.244, 18.272], [7.128, 0.486, 22.502], [3.635, 5.74, 22.514], [0.084, 1.154, 17.415], [8.242, 3.474, 16.724], [4.829, 6.16, 16.32], [3.632, 9.619, 21.026], [7.224, 9.712, 18.833], [5.307, 3.501, 16.826], [7.132, 5.74, 22.52], [9.562, 8.681, 17.271], [8.882, 8.506, 20.752], [0.237, 9.853, 19.062], [8.714, 4.742, 18.135], [5.382, 3.255, 20.748], [0.14, 5.74, 22.523], [1.878, 1.781, 22.134], [6.83, 4.141, 18.952], [4.843, 2.55, 18.586], [6.921, 2.197, 16.103], [8.132, 0.582, 16.193], [0.133, 9.621, 21.028], [0.127, 0.486, 22.503], [8.884, 7.038, 22.148], [8.46, 9.98, 14.388], [7.131, 4.373, 21.045], [9.561, 6.044, 16.75], [3.629, 2.929, 22.563], [0.136, 8.184, 22.562], [0.786, 9.495, 12.795], [6.502, 3.794, 11.938], [0.8, 5.694, 14.764], [2.205, 0.561, 15.953], [1.955, 3.548, 13.418], [0.559, 1.364, 15.714], [4.471, 4.576, 15.685], [1.8, 8.953, 17.24], [9.112, 6.201, 13.794]]}, "structure_after_r2SCAN": {"cell_angstrom": [10.5, 10.5, 28.0], "elements": "Si O O Si O O O O O O O O O O Si O O O O Si O Si O Si O O O Si O O Si O Si Si O O O O O Si O O Si Si Si Si Si O O O O O O Si Si O O O Si Si Si Si O O O O O O Si Si O O O O O Hf O O Hf Hf O O O Hf Hf O Hf O Hf O O Hf O O O O O O O O O O Hf Hf O Hf O Hf Hf Hf O O Hf O O O O O O O O Hf O O O O O O Hf O O Hf O Hf Hf O Hf O Hf Hf Hf O O O Ca O O O O Al Al O Ca", "tags": "011000001100101101111111010100100110011011101011111001101100001100000110122221121212221222111222221221211121111121112211121121211222111122212122111111111", "positions_angstrom": [[5.218, 5.362, 8.196], [1.216, 5.922, 11.555], [7.952, 4.056, 9.727], [4.324, 3.213, 6.308], [1.137, 1.319, 6.123], [6.629, 0.207, 6.326], [0.399, 10.289, 8.278], [4.559, 6.758, 7.638], [2.352, 5.06, 9.427], [4.184, 2.421, 12.533], [2.836, 3.386, 5.666], [2.194, 7.564, 6.853], [0.733, 8.05, 10.111], [7.838, 1.337, 8.443], [1.608, 3.596, 9.434], [9.416, 6.078, 10.253], [4.456, 1.588, 6.436], [9.011, 9.311, 9.84], [4.946, 7.396, 12.989], [1.303, 4.214, 14.703], [5.548, 5.145, 9.772], [3.353, 8.851, 10.498], [2.27, 9.712, 11.261], [6.452, 3.869, 10.286], [0.028, 6.51, 5.705], [8.774, 10.142, 12.36], [10.154, 7.907, 7.858], [0.044, 6.911, 11.055], [5.563, 3.87, 5.432], [4.366, 4.037, 7.73], [2.898, 3.321, 12.093], [4.326, 9.26, 6.485], [7.028, 4.199, 6.133], [9.328, 4.775, 9.293], [9.922, 7.606, 12.324], [3.38, 8.829, 8.85], [7.637, 2.713, 6.342], [4.79, 9.297, 11.165], [5.028, 4.346, 14.069], [1.472, 2.885, 6.402], [3.372, 7.217, 10.739], [7.135, 8.258, 11.43], [5.745, 8.597, 12.24], [0.607, 7.782, 6.535], [2.676, 5.817, 10.848], [0.201, 0.11, 6.656], [8.0, 9.596, 11.05], [1.613, 8.496, 14.685], [2.574, 4.255, 15.798], [0.402, 3.128, 15.497], [6.418, 2.162, 14.072], [1.792, 2.91, 7.994], [9.182, 0.542, 6.345], [2.373, 9.454, 15.754], [6.42, 1.017, 9.29], [9.522, 5.233, 7.755], [5.845, 2.473, 9.726], [2.178, 2.777, 10.737], [10.381, 8.952, 9.091], [7.81, 1.194, 6.841], [5.103, 0.162, 6.878], [3.623, 8.076, 7.424], [0.015, 3.751, 9.68], [6.952, 0.242, 10.593], [5.194, 0.178, 8.485], [0.514, 9.245, 5.821], [6.644, 5.122, 7.428], [0.252, 3.848, 5.929], [9.777, 5.136, 6.167], [5.531, 3.159, 13.114], [3.509, 4.786, 11.766], [8.309, 4.967, 5.446], [3.459, 10.128, 18.706], [5.131, 8.54, 20.62], [5.132, 5.821, 20.436], [1.634, 7.075, 22.017], [1.633, 5.822, 20.436], [6.407, 8.792, 16.24], [8.84, 10.378, 18.013], [5.129, 1.82, 22.009], [7.137, 6.371, 17.953], [3.379, 0.527, 22.374], [3.975, 9.188, 15.84], [6.88, 9.658, 20.906], [-0.119, 4.412, 20.923], [1.628, 3.295, 20.627], [1.618, 0.319, 18.238], [6.877, 2.967, 22.443], [8.628, 1.82, 22.011], [8.63, 3.298, 20.63], [-0.122, 4.24, 18.687], [0.481, 7.349, 16.151], [3.597, 4.525, 18.716], [6.88, 8.222, 22.439], [1.624, 0.571, 20.422], [8.635, 5.826, 20.442], [8.627, 0.573, 20.422], [1.633, 8.542, 20.619], [9.087, 8.198, 14.774], [-0.122, 2.966, 22.445], [5.129, 0.569, 20.421], [5.569, 1.146, 17.449], [3.38, 4.41, 20.916], [1.705, 4.326, 17.852], [4.677, 7.721, 18.305], [5.188, 9.525, 17.761], [3.382, 8.223, 22.438], [5.199, 5.915, 18.256], [5.282, 7.665, 14.893], [7.896, 7.464, 16.465], [10.095, 0.417, 14.426], [1.516, 6.158, 17.292], [5.131, 7.074, 22.018], [6.992, 6.613, 14.877], [6.328, 9.351, 13.622], [2.654, 2.252, 18.129], [6.877, 0.525, 22.378], [3.384, 5.778, 22.39], [-0.125, 1.15, 17.291], [8.038, 3.432, 16.65], [4.623, 6.139, 16.201], [3.382, 9.658, 20.902], [6.996, 9.7, 18.718], [5.088, 3.458, 16.718], [6.882, 5.778, 22.396], [9.349, 8.687, 17.149], [8.632, 8.544, 20.628], [0.005, 9.867, 18.941], [8.483, 4.74, 18.027], [5.131, 3.294, 20.624], [-0.111, 5.779, 22.399], [1.627, 1.82, 22.01], [6.588, 4.138, 18.841], [4.605, 2.543, 18.484], [6.712, 2.17, 16.03], [7.915, 0.551, 16.113], [-0.118, 9.66, 20.904], [-0.124, 0.525, 22.379], [8.634, 7.077, 22.024], [8.318, 9.972, 14.317], [6.88, 4.412, 20.921], [9.356, 6.03, 16.667], [3.378, 2.968, 22.439], [-0.114, 8.223, 22.438], [0.673, 9.524, 12.712], [6.459, 3.775, 11.915], [0.595, 5.675, 14.625], [2.026, 0.559, 15.832], [1.835, 3.51, 13.328], [0.395, 1.38, 15.617], [4.297, 4.545, 15.578], [1.592, 8.952, 17.11], [8.881, 6.218, 13.624]]}, "run_times": ["melt and quench of 2 cells with the learned potential PET-MAD, 64 runs (153 atoms): 3,004 to 7,152 s each on 4 vCPUs (AMD EPYC).", "r²SCAN relaxation, 128 runs (153 atoms): 80 to 699 s each on 16 vCPUs (AMD EPYC, Intel Xeon).", "HSE06 single point, 4 runs (153 atoms): 375 to 753 s each on 16 vCPUs (AMD EPYC, Intel Xeon)."]}